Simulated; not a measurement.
{"formula": "Ta3N5", "space_group": "Cmcm", "property": "point defect", "of": {"defect": "La on Ta's site", "site": ["Ta", "8f", 0, 0.1334, 0.56]}, "method": {"name": "DD-RSH-CAM supercell at one k-point, with the atoms relaxed from where r²SCAN left them after a search in PBEsol, and corrected for its size, with r²SCAN's changes of energy in a larger supercell of 160 atoms", "program": "VASP 6.6.1, with our DFT code for the band gap and the permittivities, and pydefect 0.10.1 for the correction", "known_error": "This sort of defect wasn't checked systematically, but donors' levels deeper than 0.1 eV were 0.4 eV from measured ones on average, and anion vacancies' 0.2 eV; those tests had no larger supercell and no relaxation in the hybrid. This method failed a later check on impurities of many sorts, though it would have passed without the cases in Ge. It missed 6 of 24 measured levels, and we allowed at most a fifth. With each missed one put at a band edge, it was off by 19% of the gap on average, and a guess of mid-gap by 28%. That leaves out 82 more, which it hadn't settled or hadn't been run for. Of the 17 in hosts other than Ge it missed 3, and was off by 14%, against that guess's 25%."}, "notes": ["Where La has a partly filled d or f shell, its levels are less sure, since its starting structures and spins come from semilocal functionals, and a hybrid too can misplace such a shell.", "The remaining notes are on the crystal's structure and ground state.", "The gap in r²SCAN is typically 20 to 30% too narrow, by our tests."], "values": {"host_band_gap_eV": 2.35, "stable_charges": [4, 0, -2], "transition_levels": [{"charges": "+4/0", "above_valence_band_eV": 0.78, "below_conduction_band_eV": 1.57}, {"charges": "0/-2", "above_valence_band_eV": 1.51, "below_conduction_band_eV": 0.84}]}, "structure": {"cell": {"a": 3.873, "b": 10.26, "c": 10.296}, "sites": [["Ta", "4c", 0, 0.1968, 0.25], ["Ta", "8f", 0, 0.1334, 0.56], ["N", "4c", 0, 0.7631, 0.25], ["N", "8f", 0, 0.047, 0.1188], ["N", "8f", 0, 0.3079, 0.0741]], "relaxed_in": "r²SCAN", "starting_structure": "a measured one from the Crystallography Open Database"}, "ground_state": {"method": "r²SCAN", "program": "our DFT code", "energy_above_hull_meV_per_atom": 0, "magnetic_order": "none"}, "notes_on_the_results": {"notes": ["Charges from +4 to −2 were calculated, in a supercell of 80 atoms whose images lie 10.3 Å apart. There, at one mean-value k-point, away from Γ, VASP relaxed 80 defect structures with PBEsol, and then, with r²SCAN, the best at each charge that the defect held. A relaxation stops, often at its first step in the second functional, once it is predicted to gain under 4 meV more in the first or 8 meV in the second, and that gain is counted. One that runs out of steps may have up to 50 meV left. The size correction (after Kumagai and Oba) uses a static permittivity of 33 to 56 by axis. Each of two sites of Ta had its own search through the charges. The numbers here are for the site Ta2, on which the defect costs least in r²SCAN, to within 0.05 eV, at a charge of 0.", "VASP then relaxed the perfect cell and eight of the defect's structures in DD-RSH-CAM, on the same lattice. The perfect cell's atoms moved by up to 0.01 Å, which gained 0.04 eV, and the defect's structures were given the same moves beforehand. The valence-band top is the perfect cell's highest level, moved by r²SCAN's step from its k-point to the true top. The gap of 2.35 eV is DD-RSH-CAM's by our DFT code on r²SCAN's structure, plus the 0.01 eV by which relaxing widened it at the cell's k-point. These values leave out spin–orbit coupling, which hardly changes the ground state's gap. DD-RSH-CAM's share of exact exchange falls from 100% at short range to 11% at long range, which is the inverse of the crystal's electronic permittivity, and is half way between at 0.3 Å. Where a band edge is made of d levels whose shell isn't full, DD-RSH-CAM's gap can be far too wide: by 1 to 3 eV in the monoxides from MnO to NiO (Liu et al., 2020, J. Phys.: Condens. Matter 32, 015502). In our tests it is 0.7 eV too wide in TiO₂, whose shell is empty, and in LiCoO₂, whose cobalt has no moment, it is 6.5 eV where HSE06 gives 4.2.", "With r²SCAN, VASP also relaxed the states that are stable or nearly so in a larger supercell, of 160 atoms whose images lie 12.9 Å apart, and corrected them likewise. That changed their energies by +0.25 eV at +4, +0.24 eV at +3, +0.18 eV at +2, +0.02 eV at +1, +0.02 eV at 0, +0.03 eV at −1 and +0.03 eV at −2. DD-RSH-CAM wasn't run in that cell, and its energies at those charges are given the same changes.", "As the Fermi level rises through the gap, the defect's charge goes from +4 to 0, then −2. (+4/0) lies 0.78 eV above the valence-band top and 1.57 eV below the conduction-band bottom. It takes more than one electron at once (negative U), and there the charge +3 lies 0.57 eV higher, +2 lies 1.11 eV higher and +1 lies 0.23 eV higher. (0/−2) lies 1.51 eV above the valence-band top and 0.84 eV below the conduction-band bottom. It takes more than one electron at once (negative U), and there the charge −1 lies 0.60 eV higher.", "Counting from the valence-band top, the study from r²SCAN's energies, in HSE06's gap of 2.2 eV, has (+4/0) at 0.69 eV; (0/−2) at 1.33 eV. That puts (+4/0) 1.55 eV and (0/−2) 0.90 eV below HSE06's conduction-band bottom.", "At a charge of −2, it has 6 N at 2.19 to 2.57 Å, where Ta had 6 N at 1.94 to 2.26 Å, and lies 0.3 Å off the site. At a charge of 0, it has 6 N at 2.34 to 2.82 Å, where Ta had 6 N at 1.94 to 2.26 Å, and lies 0.5 Å off the site, and one N atom has moved 1.0 Å away from the defect's site, and two N have formed a bond of 1.50 Å. At a charge of +4, it has 3 N at 2.18 to 2.55 Å, where Ta had 6 N at 1.94 to 2.26 Å (of which 4 N are now 2.66 to 3.83 Å away), and lies 1.8 Å off the site, and 2 N atoms have moved 1.4 Å off their sites, and two N have formed a bond of 1.11 Å.", "The defect's own relaxation in DD-RSH-CAM gained 0.09 eV at +4, 0.07 eV at +3, 0.08 eV at +2, 0.06 eV at +1, 0.02 eV at 0, 0.03 eV at −1 and 0.02 eV at −2.", "The following capture's numbers are only for information, and aren't settled, since one of its two states isn't counted as stable. At a charge of +1 the defect can capture an electron from the conduction-band bottom, which frees 1.80 eV. The atoms then move, by 2.4 amu^½ Å in mass-weighted distance, and give 0.67 eV to phonons, so the emission peaks at 1.13 eV. Of that relaxation, 0.13 eV is the correction for the cell's size, mostly for the ions' polarisation beyond it. The motion and its forces are only those within the cell. By the forces that set off that motion, the phonons' mean energy is 67 meV, and so the Huang–Rhys factor is 10.0. That makes the band 0.50 eV wide at half its height in the cold, and 0.54 eV at 300 K. The two states' parabolas cross 0.48 eV up, which is the classical barrier to capture without light. Any error in DD-RSH-CAM's gap passes into these energies. This capture is at the level (+1/0), 0.55 eV above the valence-band top and 1.80 eV below the conduction-band bottom. That isn't among the levels above, since the state at a charge of +1 misses being stable by 0.23 eV where it comes nearest. In that state, with one unpaired electron and 56% of the atoms' spin on one N, it has 6 N at 2.32 to 2.80 Å, where Ta had 6 N at 1.94 to 2.26 Å, and lies 0.5 Å off the site, and one N atom has moved 1.1 Å away from the defect's site, and two N have formed a bond of 1.39 Å.", "The levels on the other site are only for information, and are from r²SCAN's energies in the first supercell, counted from HSE06's valence-band top. On Ta1 it costs 0.14 eV less in mid-gap, and has (+2/+1) at 0.97 eV; (+1/−2) at 1.27 eV.", "This La has no valence electron left to give once the defect's charge is −2, so at 0 and +4 the further holes are on the host's atoms. Only the nearest neighbours are listed, so longer bonds may be left out. An element's sites are numbered in the order in which the structure lists them.", "The functionals r²SCAN, HSE06 and DD-RSH-CAM agree that this defect can turn positive (a donor level) or negative (an acceptor level), and that it is stable at a charge of +4, 0 and −2. A level counts here however deep it is, and needn't dope the crystal. Of the levels that can be compared, (0/−2) differs most: r²SCAN, HSE06 and DD-RSH-CAM put it 59%, 64% and 64% of the way up their gaps, and differ by 5% of the gap. These results aren't independent: each hybrid starts from r²SCAN's structures and spins and tries no other charge, and r²SCAN takes HSE06's band edges.", "Across a series of dopants on Ta's site in this crystal, r²SCAN and HSE06 agree on the trend of the levels that both give as values. Among 7 dopants, 10 pairs of those levels have the same charges and lie at least 5% of the gap apart in some functional, and both put 10 of these pairs in the same order. That leaves out any level that one of them doesn't settle, on which they may agree less. On whether a dopant can turn positive, negative, both or neither anywhere in the gap, they agree for 10 of the 10 whose stable charges both give. DD-RSH-CAM has too few of those levels to be compared."]}, "run_times": {"this_property": ["Our DFT code, r²SCAN DFPT permittivity and Born charges with their ground state (16 atoms, 80 k-points, further k-points of its own for the field's response): 34 s on 16 vCPUs (Intel Xeon).", "Our DFT code, RPA@r²SCAN dielectric matrix at one q-point with its ground state (16 atoms, 3 k-points, 853 empty bands, 150 eV screening cutoff): 14 s on 16 vCPUs (AMD EPYC).", "Our DFT code, DD-RSH-CAM single point (16 atoms, 81 k-points): 90 s on 16 vCPUs (Intel Xeon).", "Our DFT code, DD-RSH-CAM's screened stand-in single point with band energies (16 atoms, 81 k-points, bands at 10 k-points): 2.2 min on 16 vCPUs (AMD EPYC).", "Our DFT code, r²SCAN single point (16 atoms, 48 k-points): 7 s on 4 vCPUs (AMD EPYC).", "Our DFT code, HSE06 single point with band energies (16 atoms, 81 k-points, bands at 10 k-points): 2.4 min on 16 vCPUs (AMD EPYC).", "Our DFT code, r²SCAN single point with band energies (16 atoms, 96 k-points, bands at 4 k-points): 10 s on 4 vCPUs (AMD EPYC).", "Our DFT code, r²SCAN DFPT Γ-point phonons, permittivity and Born charges with their ground state (16 atoms, 80 k-points, further k-points of its own for the field's response): 58 s on 16 vCPUs (Intel Xeon).", "pydefect, finite-size charge corrections, 90 runs: 1 to 6 s each on 4 vCPUs, summing to 3.5 min.", "Its runs, timed or not, include those on the perfect crystal, and the semilocal search for the defect's structures."]}}